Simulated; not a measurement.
{"formula": "Cs3Np3ZrSe8", "space_group": "R-3m", "property": "refractive index and optical absorption", "method": {"name": "r²SCAN+rVV10 by independent particles, moved to HSE06's gap, without excitons, local fields, phonons or spin–orbit coupling", "program": "dft", "known_error": "In our test on PbTe, whose gap spin–orbit coupling nearly closes, this method falsely made it a solar cell of 28% efficiency."}, "notes": ["Spin–orbit coupling, which is left out, splits a partly filled f shell, and may change the gap and this spectrum markedly.", "The onsets share the error of HSE06's gap. We have no test on such magnets, and in our tests on four magnetic dioxides of actinides HSE06 missed the measured gap by 0.3 eV on average.", "The remaining notes are on the crystal's structure and ground state.", "A partly filled 5f shell has several states in r²SCAN, and a calculation can end in one that is up to 0.1 eV per atom above the lowest, with another gap and another ranking of the magnetic orders.", "The ground state's moments on neptunium are the spins alone, without the orbital moments that spin–orbit coupling brings. The real moments on neptunium, and their order, may be quite different, or they may vanish.", "r²SCAN puts the filled 5f levels of neptunium too high and the empty ones too low, so the real gap may be much wider than r²SCAN's.", "The ground state's two gaps alone don't show whether spin–orbit coupling has inverted the bands.", "With spin–orbit coupling a gap in r²SCAN+rVV10 is usually too narrow, unless the bands are inverted, so it needn't be nearer the real one than the gap without.", "r²SCAN+rVV10 can choose the wrong magnetic order, or give one to a crystal that really has none."], "caution": "Some of these results are doubtful; see the notes after them.", "values": {"refractive_index_at_long_wavelengths": 2.49, "electronic_permittivity": 6.2, "refractive_index_at_589_nm": 2.17, "refractive_index_at_589_nm_by_polarisation": {"across c": 2.17, "along c": 2.31}, "birefringence_at_long_wavelengths": 0.426, "birefringence_at_589_nm": 0.147, "abbe_number": null, "onset_of_direct_absorption_at_1_per_μm_eV": 1.52, "onset_above_band_gap_eV": 0.26, "onset_of_direct_absorption_at_10_per_μm_eV": 1.8, "direct_absorption_at_589_nm_per_μm": 14, "efficiency_of_an_ideal_solar_cell_0.5_μm_thick_by_direct_absorption_percent": 25.1}, "structure": {"cell": {"a": 8.422, "c": 25.349}, "sites": [["Cs", "9d", 0.5, 0, 0.5], ["Np", "9e", 0.5, 0, 0], ["Zr", "3a", 0, 0, 0], ["Se", "6c", 0, 0, 0.2698], ["Se", "18h", 0.156, 0.844, 0.0604]], "relaxed_in": "r²SCAN+rVV10", "starting_structure": "a calculated one from the Alexandria database"}, "ground_state": {"method": "r²SCAN+rVV10", "program": "dft", "energy_above_hull_meV_per_atom": null, "magnetic_order": "ferromagnetic", "kind_of_order_is_decided_in_this_method": false}, "notes_on_the_results": {"notes": ["Spin–orbit coupling takes much of r²SCAN+rVV10's gap, so this spectrum, which lacks it, may be far from the real one.", "Every transition is moved up by 0.90 eV, which makes the least direct gap 1.26 eV, as in HSE06. That is also its band gap.", "The transition across r²SCAN+rVV10's least direct gap, at Γ, is forbidden or nearly so: its Kane energy 2|p|²/m is under 0.01 eV. The first transition at that point whose mean Kane energy is 1 eV or more lies 0.51 eV higher.", "Some polarisation reaches 1 per μm at 1.51 eV, and at 2.21 eV all of them do, a spread of 0.71 eV. By axis, it is first reached at 1.51 eV across c and 2.21 eV along c.", "Light of 589 nm lies above the direct gap, so the index there is the real part of a complex one, which we haven't tested and which can change fast with the wavelength. The mean index doesn't rise from 656 nm to 486, where it is 3.04 and 2.49, so it has no Abbe number.", "Sunlight (AM1.5G) offers 37.2 mA/cm² above the band gap of 1.26 eV, of which a film 500 nm thick on a mirror, with no reflection at its front, absorbs 28.6. With only the radiative loss of a perfect absorber with that gap, a film's efficiency would be 25.1%. That is as uncertain as the absorption near the edge.", "The shift exceeds the gap that it corrects, so the strength of the absorption near the edge is uncertain. Where that absorption is strong, the index is uncertain too, even at long wavelengths. In a magnet one shift for all transitions is crude, and those within an ion's own shell, which colour many such crystals, are missing. With Np, spin–orbit coupling could lower the edge by anything from almost nothing to about 1.2 eV, and no value from this spectrum is corrected for that. If p, d or f levels of Np form a band edge, spin–orbit coupling mixes them, which can brighten a weak or forbidden transition, though not one that parity forbids, and can shrink the spread between polarisations. r²SCAN+rVV10 misplaces the f levels of Np, so the transitions from or to them are unreliable.", "The remaining notes are on the crystal's structure and ground state.", "The magnetic order is undecided, since the lowest states are too close to rank with confidence.", "The gap depends on the order: in r²SCAN+rVV10 and on the same k-points, another state, with opposed spins and no net moment, has a gap that is 0.09 eV wider.", "A run with spin–orbit coupling can settle in several states, so it was started both afresh and from the saved density of a run without the coupling. The start from the density gives the values with the coupling, since it ended 41 meV per Np atom below the fresh start, which had no gap, or one under 0.05 eV. These starts can't rule out a still lower state. Each run that read the density was on the DFT code, and its time includes a repeat of the run that saved it."]}, "run_times": {"this_property": ["HSE06 single point with band energies (15 atoms, 16 k-points, bands at 2 k-points, spin-polarised): 22 min on 16 vCPUs (Intel Xeon).", "HSE06 single point with band energies (15 atoms, 16 k-points, bands at 2 k-points, spin-polarised): 5.5 min on 32 vCPUs (Intel Xeon).", "PBEsol+U single point, 2 runs (15 atoms, 9 k-points, spin-polarised): 8 s to 3.9 min each on 4 vCPUs (AMD EPYC).", "PBEsol+U search for the lowest filling of the orbitals (15 atoms, 9 k-points, spin-polarised, light settings): 2.4 min on 4 vCPUs (AMD EPYC).", "r²SCAN+rVV10 single point with independent-particle optics, 2 runs (15 atoms, 98 k-points, spin-polarised): 4.8 min (1 k-point for the optics, 62 empty bands) and 22 min (130 empty bands, k·p interpolation between the k-points) on 16 vCPUs.", "Together these used 16 vCPU-hours."]}}